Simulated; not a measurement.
{"formula": "GeSi", "space_group": "F-43m", "property": "point defect", "of": {"defect": "interstitial Mn"}, "method": {"name": "HSE06 supercell at one k-point, with the atoms relaxed from where r²SCAN left them after a search in PBEsol, and corrected for its size, with r²SCAN's changes of energy in a larger supercell of 128 atoms", "program": "VASP 6.6.1, with our DFT code for the band gap and the permittivities, our DFT code for the step to the valence-band top, and pydefect 0.10.1 for the correction", "known_error": "Twelve levels of V to Ni in five semiconductors, none an oxide or halide, lay 0.2 eV too near the valence band on average and up to 0.75; those tests had no larger supercell and no relaxation in the hybrid. This method failed a later check on impurities of many sorts, though it would have passed without the cases in Ge. It missed 11 of 52 measured levels, and we allowed at most a fifth. With each missed one put at a band edge, it was off by 17% of the gap on average, and a guess of mid-gap by 24%. That leaves out 54 more, which it hadn't settled or hadn't been run for. Of the 33 in hosts other than Ge it missed 2, and was off by 9%, against that guess's 24%. Any check of this hybrid's levels against measurement, here or in the notes, used r²SCAN's step from the supercell's highest filled level to the valence-band top. None was repeated with the hybrid's own step, which is used here. That step is calculated in our DFT code, and is taken to be the same in VASP."}, "notes": ["Where Mn has a partly filled d or f shell, its levels are less sure, since its starting structures and spins come from semilocal functionals, and a hybrid too can misplace such a shell.", "Only its likeliest places were calculated, so a lower one may have been missed. Only the nearest neighbours are listed, so longer bonds may be left out."], "caution": "Some of these results are doubtful; see the notes after them.", "values": {"host_band_gap_eV": 1.1, "stable_charges": [2, 1, 0], "transition_levels": [{"charges": "+2/+1", "above_valence_band_eV": 0.37, "below_conduction_band_eV": 0.73}, {"charges": "+1/0", "above_valence_band_eV": 0.96, "below_conduction_band_eV": 0.14}], "capture_of_a_carrier": {"charge_before": 2, "captures": "electron", "zero_phonon_line_eV": 0.73, "relaxation_energy_eV": 0.1, "mean_phonon_energy_meV": 34, "huang_rhys_factor": null, "classical_barrier_to_nonradiative_capture_eV": null, "emission_peak_if_radiative_eV": 0.63, "emission_width_at_300_K_eV": 0.18}}, "structure": {"cell": {"a": 5.545}, "sites": [["Ge", "4a", 0, 0, 0], ["Si", "4c", 0.25, 0.25, 0.25]], "relaxed_in": "r²SCAN", "starting_structure": "a calculated one from the Materials Project"}, "ground_state": {"method": "r²SCAN", "program": "our DFT code", "energy_above_hull_meV_per_atom": 13, "magnetic_order": "none"}, "notes_on_the_results": {"notes": ["Charges from +3 to −1 were calculated, in a supercell of 54 atoms whose images lie 11.8 Å apart. There, at one mean-value k-point, away from Γ, VASP relaxed 29 defect structures with PBEsol, and then, with r²SCAN, the best at each charge that the defect held. A relaxation stops, often at its first step in the second functional, once it is predicted to gain under 4 meV more in the first or 8 meV in the second, and that gain is counted. One that runs out of steps may have up to 50 meV left. The size correction (after Kumagai and Oba) uses a static permittivity of 13.0.", "VASP then relaxed the perfect cell and six of the defect's structures in HSE06, on the same lattice. The perfect cell's atoms hardly moved. The valence-band top is the perfect cell's highest level, moved by HSE06's own step from its k-point to the true top, and the gap of 1.1 eV is HSE06's by our DFT code. The step from the perfect cell's highest filled level to the valence-band top is 0.26 eV, by two HSE06 runs in our DFT code on r²SCAN's structures: the perfect supercell at its one k-point, and the crystal's own cell on a k-mesh. Having only one k-point shifts that level, usually downwards through the exact exchange, and counting the step from it cancels that error.", "With r²SCAN, VASP also relaxed the states that are stable or nearly so in a larger supercell, of 128 atoms whose images lie 15.7 Å apart, and corrected them likewise. That changed their energies by −0.04 eV at +2, +0.03 eV at +1, +0.05 eV at 0 and −0.03 eV at −1. HSE06 wasn't run in that cell, and its energies at those charges are given the same changes.", "As the Fermi level rises through the gap, the defect's charge goes from +2 to +1, then 0. (+2/+1) lies 0.37 eV above the valence-band top and 0.73 eV below the conduction-band bottom. (+1/0) lies 0.96 eV above the valence-band top and 0.14 eV below the conduction-band bottom. No negative state was found to be stable in the gap (though the crossing (0/−1) lies only 0.29 eV inside the conduction band).", "Counting from the valence-band top, the study from r²SCAN's energies, in the same gap, has (+2/+1) at 0.19 eV; (+1/0) at 0.70 eV.", "At a charge of +2, with five unpaired electrons and 93% of the atoms' spin on one Mn, it has 4 Si at 2.49 to 2.54 Å and 6 Ge at 2.79 to 2.86 Å. At a charge of +1, with four unpaired electrons and 95% of the atoms' spin on one Mn, it has 4 Si at 2.41 to 2.50 Å and 6 Ge at 2.78 to 2.86 Å. At a charge of 0, with three unpaired electrons and 93% of the atoms' spin on one Mn, it has 4 Si at 2.38 to 2.51 Å and 6 Ge at 2.73 to 2.86 Å.", "In HSE06 some of the charge is in a band at a charge of +3, so that state is left out.", "The defect's own relaxation in HSE06 gained 0.01 eV at +2, 0.01 eV at +1, 0.03 eV at 0 and 0.04 eV at −1.", "At a charge of +2 the defect can capture an electron from the conduction-band bottom, which frees 0.73 eV. The atoms then move, by 1.3 amu^½ Å in mass-weighted distance, and give 0.10 eV to phonons, so the emission peaks at 0.63 eV. By the forces that set off that motion, the phonons' mean energy is 34 meV. That makes the band 0.14 eV wide at half its height in the cold, and 0.18 eV at 300 K. The classical barrier to capture and the Huang–Rhys factor are too sensitive to the small forces that were left on the initial structure to be given. Any error in HSE06's gap passes into these energies. Stiff modes rule the phonons' mean energy, so a Huang–Rhys factor made from it would be a lower bound. This isn't the light of a transition within Mn's own d or f shells, which wasn't calculated. In our one test, HSE06 put the emission of C in GaN 0.6 eV too low.", "Another form of this crystal is 5 meV per atom lower, so this one may be unstable to a distortion that this supercell can't hold.", "The functionals r²SCAN, HSE06 and DD-RSH-CAM agree that this defect can turn positive (a donor level), and that it is stable at a charge of +2, +1 and 0. A level counts here however deep it is, and needn't dope the crystal. Further charges may be stable in DD-RSH-CAM. Of the levels that can be compared, (+2/+1) differs most: r²SCAN, HSE06 and DD-RSH-CAM put it 17%, 34% and 76% of the way up their gaps, and differ by 59% of the gap. Levels that aren't settled in DD-RSH-CAM are left out of this comparison, and the functionals may differ more on those. These results aren't independent: each hybrid starts from r²SCAN's structures and spins and tries no other charge, and r²SCAN takes HSE06's band edges.", "The remaining notes are on the crystal's structure and ground state.", "At its size, the gap in r²SCAN is typically 20 to 40% too narrow, by our tests, and can be under half the real one."]}, "run_times": {"this_property": ["Our DFT code, r²SCAN single point (2 atoms, 6×6×6 k-mesh): 2 s on 4 vCPUs (AMD EPYC 9R05).", "Our DFT code, HSE06 single point with band energies (2 atoms, 7×7×7 k-mesh, bands at 3 k-points): 6 s on 16 vCPUs (AMD EPYC).", "Our DFT code, r²SCAN single point with band energies (2 atoms, 432 k-points, bands at 4 k-points): 3 s on 4 vCPUs (Intel Xeon 6975P-C).", "Our DFT code, r²SCAN DFPT Γ-point phonons, permittivity and Born charges with their ground state (2 atoms, 7×7×7 k-mesh, 10×10×10 k-mesh for the density and further k-points of its own for the field's response): 12 s on 4 vCPUs (Intel Xeon 6975P-C).", "pydefect, finite-size charge corrections, 41 runs: 1 to 3 s each on 4 vCPUs (AMD EPYC), summing to 87 s.", "Our DFT code, HSE06 single point of the perfect supercell for the step to the valence-band top (54 atoms, 1 k-point): 18 s on 16 vCPUs (Intel Xeon).", "Our DFT code, HSE06 single point with band edges for the step to the valence-band top (2 atoms, 576 k-points): 9 s on 16 vCPUs (Intel Xeon).", "Its runs, timed or not, include those on the perfect crystal, and the semilocal search for the defect's structures."]}}